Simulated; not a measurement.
{"formula": "Ir2Te2BrCl", "space_group": "Pmm2", "property": "optical response and colour of a metal", "method": {"name": "r²SCAN+rVV10", "program": "dft", "known_error": "In our tests on 21 metals, its reflectance near 633 nm missed the measured one by 4 percentage points in the median, but by 19 to 28 in copper, TiN and AuAl₂, and in an earlier test by 38 in VN."}, "notes": ["The spectrum is that of independent particles, without local fields or spin–orbit coupling. The free electrons' damping isn't calculated, but taken as 0.1 eV. The transitions between bands are smeared by 0.1 eV, and their lifetimes, which would smooth peaks and dips, are left out.", "Local fields would change ε most for light polarised perpendicular to its layers."], "caution": "Some of these results are doubtful; see the notes after them.", "values": {"unscreened_plasma_energy_of_free_electrons_eV": null, "polarisation_of_plasmon_and_onset": "none, as they are those of the mean ε", "lowest_plasmon_eV": null, "interband_onset_eV": null, "reflectance_percent": {"450 nm": 32, "550 nm": 38, "633 nm": 42, "650 nm": 43}, "permittivity_at_633_nm": {"ε1": 5.1, "ε2": 3.6}, "dip_in_reflectance": {"wavelength_nm": 480, "reflectance_percent": 31}, "interband_ε2": {"0.5 eV": 71, "0.75 eV": 32, "1 eV": 15, "1.25 eV": 5.7, "1.5 eV": 4.1, "2 eV": 3.7, "3 eV": 6.3, "5 eV": 6.9}, "colour_CIELAB": {"L*": 68, "a*": 2, "b*": 8, "C*": 8}, "sunlight_absorbed_by_an_opaque_piece_percent": 58, "daylight_through_a_10_nm_film_percent": 52, "width_of_hyperbolic_range_eV": 1.12, "absorption_of_a_small_sphere_in_water_um2_per_um3": {"400 to 700 nm": 14, "700 to 1350 nm": 2.1}, "mean_interband_ε2_from_800_to_2500_nm": 21}, "structure": {"cell": {"a": 3.806, "b": 5.224, "c": 7.376}, "sites": [["Ir", "1a", 0, 0, 0], ["Ir", "1d", 0.5, 0.5, 0.3098], ["Te", "1b", 0, 0.5, 0.0734], ["Te", "1c", 0.5, 0, 0.2351], ["Br", "1b", 0, 0.5, 0.5468], ["Cl", "1c", 0.5, 0, 0.7808]], "relaxed_in": "r²SCAN+rVV10", "starting_structure": "a calculated one, made by putting other elements into a structure from the Materials Project or the Crystallography Open Database and relaxing it with the learned potential PET-OMat"}, "ground_state": {"method": "r²SCAN+rVV10", "program": "dft", "energy_above_hull_meV_per_atom": 77, "magnetic_order": "none"}, "notes_on_the_results": {"notes": ["A reflectance is a flat surface's at normal incidence, and the colour is that of its mirror reflection in daylight. They and ε are means over polarisations. The film is free-standing, and the sunlight is AM1.5G. The sphere is far smaller than the wavelength, and a value for a range is a mean over photon energy. The dip is the lowest clear local minimum from 390 to 750 nm, and its place is only rough.", "The crystal is so anisotropic that the film is calculated from the whole tensor of ε, and not from its mean. The film's value is the daylight that passes through flat grains which are much wider than the wavelength, averaged over all their orientations, for unpolarised light that falls face on. A single crystal 10 nm thick would pass 44 to 59%, depending on its orientation. A film whose grains are far smaller than its thickness would pass 53%, by Bruggeman's effective medium. We haven't tested either model of the grains against a measured film, and grains of a size between them can give a value outside both.", "In this method it is a semimetal, whose few free carriers depend on how the Fermi level is smeared. Their plasma energy comes out about 1.0 eV (0.2 along a, 1.7 along b and 0.2 along c), which is too rough to count as a value, and the plasmon gets none either.", "Up to 8 eV, the mean ε₂ of the transitions between bands has local peaks of 81 at 0.4 eV, 11 at 3.5 eV and 8.1 at 6.4 eV. It is already over 1 at 0.3 eV, the lowest energy that is looked at, so no onset is given.", "At 633 nm, by axis, ε is 12 + 2.1i along a, −7.2 + 6.1i along b and 10 + 2.6i along c. Depending on the polarisation, it reflects 31% along a, 66% along b and 29% along c, a contrast of 37 points.", "Between 0.5 and 5 eV, a small sphere of it in water absorbs with its most prominent peak at 2.36 eV, where its cross-section for each volume is 21 μm² per μm³ and ε is −2.6 + 4.5i for the polarisation that absorbs most. By 5 eV that cross-section has risen further, to 48. The sphere's plasmon needs ε₁ near −3.5 and a small ε₂.", "From 0.93 eV to 2.05 eV the crystal is hyperbolic: ε₁ is negative for one polarisation and positive for another, and in both larger in size than ε₂. The loss matters least at 1.28 eV, where ε is 11 + 1.7i along a, −31 + 13i along b and 8.9 + 0.88i along c. Its lower end is set by the negative ε₁, and just beyond it ε is −51 + 52i along b. Its upper end is set by the negative ε₁, and just beyond it ε is −5.9 + 5.9i along b.", "The remaining notes are on the crystal's structure and ground state.", "The crystal's relaxation moved far from the starting structure.", "The ground state's bands, in r²SCAN+rVV10, touch or overlap only slightly, and that functional can close a real gap."]}, "run_times": {"this_property": ["r²SCAN+rVV10 single point with independent-particle optics (6 atoms, 384 k-points, 192-point k-mesh for the optics, 93 bands, k·p interpolation between the k-points): 86 s on 4 vCPUs (Intel Xeon)."]}}